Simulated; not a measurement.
{"material": "NbPd₃ on AlSb(110)", "family": "metallic compounds on III–V and II–VI semiconductors", "design": {"semiconductor": "AlSb", "face": "(110)", "contact": "NbPd3"}, "name": "NbPd₃ on AlSb(110)", "semiconductor": "AlSb", "semiconductor_face": "(110)", "contact": "NbPd3", "contact_structure": "relaxed from COD 1538101", "contact_space_group": "I4/mmm", "spin": "none, so any magnetic order is left out", "terminating_element": null, "segregated_element": null, "method": "Periodic cells of alternating semiconductor and contact, each with two interfaces and its own orientation of the contact, which takes the strain. The learned potential PET-MAD chose each cell's endings and arrangement. Our DFT code then relaxed all but the semiconductor's middle in r²SCAN (PAW, 480 eV). A barrier joins r²SCAN's Fermi level to the bulk's HSE06 band edges through the electrostatic potential in that middle, with spin–orbit coupling in the valence edge. It and the interface energy are means of the cell's two interfaces. The interface energy is against the bulk semiconductor and the strained contact, whose strain energy is the learned potential's, at the chemical potentials given, which are in the middle of any range that is left free, and against the pure element for any added atoms. That with no reservoir has each cell at the potentials that favour it least, of those that the two crystals allow. A relaxation has settled once its forces are under 0.12 eV/Å and the next step promises under 0.03 eV, or once they are under 0.35 eV/Å and two steps have gained under 0.03 eV.", "check_against_measurements": {"summary": "This method failed its comparison with measurements on such contacts. Against 47 published barriers of cleanly laid contacts on III–V crystals, nearly all pure metals and two on an antimony-covered face, it was 0.30 eV off (root mean square), and 0.19 eV too low on average. The difference between two contacts on one crystal was 0.22 eV off, which is worse than the 0.17 eV of predicting none, though the difference between two semiconductors under one metal did beat that. These compounds, the ordered alloys and interface energies are unchecked. So these values are this method's, and aren't known to be a real contact's.", "properties": {}}, "notes": ["every interface is clean and at 0 K; the search lets the outer 3 to 4 Å of each crystal mix, which for a reactive metal can take up most or all of the contact, as that may be only 11 Å thick", "the search is short and can miss the lowest arrangement, and the barriers have no image lowering or band bending", "the k-mesh is shifted to leave out the zone's centre, so states at a band's very edge aren't sampled; a negative barrier means that the Fermi level lies in the band, and its size is rough", "VASP supplied the band edges' small steps from the k-mesh to the true extrema, and the spin–orbit shift"], "caution": "Some of these results are doubtful; see the notes after them.", "electron_barrier_eV": 0.92, "hole_barrier_eV": 0.65, "hse06_band_gap_eV": 1.57, "interface_energy_J_per_m2": -0.34, "interface_energy_with_no_reservoir_J_per_m2": 0.22, "values_are": "means over the cells", "cells_without_a_result": 0, "barrier_standard_error_eV": 0.14, "barrier_standard_error_is": "from the 0.14 eV by which such a contact's cells usually scatter", "chemical_potentials_against_the_elements_eV": {"Al": -0.27, "Sb": -0.27, "Nb": -0.89, "Pd": -0.3}, "cells": [{"contact_face": "(101)", "contact_strains_percent": [5.6, -2.1], "area_angstrom2": 54.0, "formula": "Al26Nb9Pd37Sb23", "electron_barrier_eV": 0.92, "hole_barrier_eV": 0.65, "interface_energy_J_per_m2": -0.34, "depth_of_the_deepest_atom_whose_bonding_differs_from_the_bulks_angstrom": 4.4, "k_mesh": [4, 4, 1], "largest_force_eV_per_angstrom": 0.053, "relaxation_settled": true, "thickest_mixed_layer_angstrom": 3.3, "contact_atoms": 46, "contact_atoms_over_3.6_angstrom_from_the_semiconductors": 20, "structure_from_the_learned_potential": {"lattice_angstrom": [[4.37, 6.18, 0.0], [-4.37, 6.18, 0.0], [3.372, 0.459, 37.575]], "species": ["Nb", "Nb", "Nb", "Pd", "Pd", "Pd", "Al", "Pd", "Pd", "Pd", "Al", "Pd", "Al", "Sb", "Al", "Pd", "Sb", "Pd", "Al", "Sb", "Al", "Sb", "Al", "Al", "Sb", "Sb", "Al", "Al", "Sb", "Sb", "Al", "Al", "Sb", "Sb", "Al", "Al", "Sb", "Sb", "Al", "Al", "Sb", "Sb", "Al", "Al", "Sb", "Sb", "Al", "Al", "Sb", "Sb", "Sb", "Sb", "Al", "Al", "Sb", "Sb", "Pd", "Pd", "Sb", "Al", "Al", "Al", "Pd", "Pd", "Pd", "Pd", "Pd", "Al", "Pd", "Pd", "Pd", "Nb", "Nb", "Nb", "Pd", "Pd", "Pd", "Pd", "Pd", "Pd", "Pd", "Pd", "Pd", "Nb", "Nb", "Nb", "Pd", "Pd", "Pd", "Pd", "Pd", "Pd", "Pd", "Pd", "Pd"], "cartesian_positions_angstrom": [[-2.642, 8.168, -14.035], [1.736, 6.3, -13.942], [-2.658, 4.16, -13.886], [-0.837, 6.222, -13.141], [-0.851, 2.102, -13.032], [-0.981, 10.203, -13.032], [0.892, 3.98, -12.266], [-3.39, 6.298, -12.135], [0.878, 8.302, -12.075], [2.62, 6.103, -11.425], [-1.693, 8.104, -11.389], [-1.59, 4.216, -11.384], [0.194, 6.143, -10.834], [0.135, 10.698, -10.192], [2.537, 8.243, -10.178], [-2.074, 6.073, -9.452], [0.379, 3.688, -9.433], [-0.1, 8.121, -9.342], [-0.044, 5.936, -7.83], [-2.302, 8.028, -7.765], [-4.252, 6.047, -7.773], [2.17, 7.544, -7.588], [-2.185, 9.27, -5.463], [-2.185, 3.09, -5.463], [0.0, 10.816, -5.463], [0.0, 4.635, -5.463], [0.0, 0.0, -3.278], [0.0, 6.18, -3.278], [-2.185, 7.725, -3.278], [2.185, 7.725, -3.278], [-2.185, 9.27, -1.092], [-2.185, 3.09, -1.092], [0.0, 10.816, -1.092], [0.0, 4.635, -1.092], [0.0, 0.0, 1.092], [0.0, 6.18, 1.092], [-2.185, 7.725, 1.092], [2.185, 7.725, 1.092], [2.185, 3.09, 3.278], [-2.185, 3.09, 3.278], [0.0, 10.816, 3.278], [0.0, 4.635, 3.278], [0.0, 0.0, 5.463], [0.0, 6.18, 5.463], [-2.185, 7.725, 5.463], [2.185, 7.725, 5.463], [2.16, 9.299, 7.617], [-2.153, 9.259, 7.616], [-0.007, 10.859, 7.654], [0.028, 4.623, 7.73], [-2.172, 7.567, 9.69], [1.95, 7.762, 9.811], [4.184, 6.204, 9.886], [-0.089, 5.749, 10.218], [-1.553, 10.128, 11.202], [-1.865, 3.894, 11.517], [-0.265, 7.729, 11.78], [0.569, 4.567, 12.417], [-0.137, 0.73, 12.587], [1.399, 6.773, 13.47], [-2.116, 8.489, 13.492], [1.204, 10.683, 13.824], [3.011, 4.725, 13.957], [-1.246, 2.692, 14.046], [-1.13, 6.218, 14.054], [0.278, 8.622, 14.827], [-3.81, 6.699, 15.056], [0.585, 4.484, 15.05], [2.215, 6.682, 15.866], [-2.2, 8.804, 15.938], [-1.999, 4.542, 16.005], [-0.367, 10.785, 16.696], [-0.409, 6.708, 16.778], [-0.398, 2.45, 16.859], [1.385, 4.64, 17.593], [1.379, 8.714, 17.574], [-2.934, 6.64, 17.653], [3.16, 6.637, 18.474], [-1.179, 4.588, 18.547], [-1.214, 8.736, 18.469], [0.554, 6.669, 19.321], [0.554, 10.766, 19.316], [0.576, 2.534, 19.364], [-2.008, 6.637, 20.232], [2.359, 4.594, 20.201], [2.356, 8.731, 20.191], [-0.208, 4.598, 21.105], [-0.228, 8.708, 21.042], [-0.215, 0.479, 21.069], [1.545, 6.63, 21.889], [-2.836, 4.602, 21.93], [1.576, 2.548, 21.958], [-1.074, 6.629, 22.84], [3.309, 4.591, 22.801], [-1.047, 2.549, 22.783]]}, "structure_relaxed_in_r2scan": {"lattice_angstrom": [[4.37, 6.18, 0.0], [-4.37, 6.18, 0.0], [3.375, 0.456, 37.56]], "species": ["Nb", "Nb", "Nb", "Pd", "Pd", "Pd", "Al", "Pd", "Pd", "Pd", "Al", "Pd", "Al", "Sb", "Al", "Pd", "Sb", "Pd", "Al", "Sb", "Al", "Sb", "Al", "Al", "Sb", "Sb", "Al", "Al", "Sb", "Sb", "Al", "Al", "Sb", "Sb", "Al", "Al", "Sb", "Sb", "Al", "Al", "Sb", "Sb", "Al", "Al", "Sb", "Sb", "Al", "Al", "Sb", "Sb", "Sb", "Sb", "Al", "Al", "Sb", "Sb", "Pd", "Pd", "Sb", "Al", "Al", "Al", "Pd", "Pd", "Pd", "Pd", "Pd", "Al", "Pd", "Pd", "Pd", "Nb", "Nb", "Nb", "Pd", "Pd", "Pd", "Pd", "Pd", "Pd", "Pd", "Pd", "Pd", "Nb", "Nb", "Nb", "Pd", "Pd", "Pd", "Pd", "Pd", "Pd", "Pd", "Pd", "Pd"], "cartesian_positions_angstrom": [[-2.632, 8.172, -14.045], [1.752, 6.307, -13.929], [-2.666, 4.165, -13.893], [-0.834, 6.228, -13.129], [-0.832, 2.116, -13.02], [-0.986, 10.197, -12.988], [0.902, 3.977, -12.225], [-3.406, 6.301, -12.14], [0.891, 8.289, -12.078], [2.611, 6.117, -11.375], [-1.678, 8.092, -11.398], [-1.599, 4.211, -11.406], [0.177, 6.16, -10.824], [0.162, 10.694, -10.213], [2.534, 8.277, -10.168], [-2.078, 6.076, -9.446], [0.379, 3.745, -9.378], [-0.117, 8.142, -9.336], [-0.057, 5.944, -7.823], [-2.343, 8.002, -7.743], [-4.266, 6.033, -7.789], [2.159, 7.533, -7.585], [-2.185, 9.27, -5.463], [-2.185, 3.09, -5.463], [0.0, 10.816, -5.463], [0.0, 4.635, -5.463], [0.0, 0.0, -3.278], [0.0, 6.18, -3.278], [-2.185, 7.725, -3.278], [2.185, 7.725, -3.278], [-2.185, 9.27, -1.092], [-2.185, 3.09, -1.092], [0.0, 10.816, -1.092], [0.0, 4.635, -1.092], [0.0, 0.0, 1.092], [0.0, 6.18, 1.092], [-2.185, 7.725, 1.092], [2.185, 7.725, 1.092], [2.185, 3.09, 3.278], [-2.185, 3.09, 3.278], [0.0, 10.816, 3.278], [0.0, 4.635, 3.278], [0.0, 0.0, 5.463], [0.0, 6.18, 5.463], [-2.185, 7.725, 5.463], [2.185, 7.725, 5.463], [2.165, 9.303, 7.614], [-2.157, 9.273, 7.618], [0.005, 10.87, 7.659], [0.024, 4.639, 7.725], [-2.188, 7.54, 9.66], [1.95, 7.751, 9.773], [4.152, 6.178, 9.929], [-0.087, 5.733, 10.217], [-1.569, 10.07, 11.176], [-1.893, 3.887, 11.48], [-0.209, 7.716, 11.741], [0.563, 4.586, 12.424], [-0.015, 0.748, 12.612], [1.37, 6.764, 13.503], [-2.039, 8.487, 13.497], [1.215, 10.684, 13.849], [3.009, 4.732, 13.982], [-1.269, 2.663, 14.002], [-1.145, 6.22, 14.038], [0.28, 8.615, 14.817], [-3.857, 6.694, 15.098], [0.58, 4.47, 15.058], [2.181, 6.683, 15.876], [-2.193, 8.785, 15.941], [-1.989, 4.531, 15.998], [-0.382, 10.787, 16.728], [-0.429, 6.706, 16.769], [-0.415, 2.456, 16.867], [1.385, 4.628, 17.59], [1.368, 8.731, 17.579], [-2.942, 6.627, 17.668], [3.158, 6.652, 18.484], [-1.19, 4.589, 18.56], [-1.21, 8.723, 18.478], [0.546, 6.666, 19.296], [0.544, 10.772, 19.311], [0.579, 2.54, 19.349], [-1.998, 6.638, 20.236], [2.36, 4.591, 20.2], [2.356, 8.74, 20.19], [-0.196, 4.601, 21.109], [-0.228, 8.718, 21.061], [-0.204, 0.475, 21.084], [1.55, 6.655, 21.866], [-2.82, 4.605, 21.918], [1.576, 2.542, 21.945], [-1.063, 6.627, 22.819], [3.322, 4.609, 22.815], [-1.037, 2.56, 22.762]]}}], "notes_on_the_results": {"notes": ["in its cell the two crystals have mixed, so the interface isn't abrupt: the barrier there is that of the mixed layer found, and not of the contact's own crystal and face, and the interface energy includes the heat of that reaction, as far as this thin cell and short search let it go", "the search could add or remove atoms at the chemical potentials given, as if from a reservoir, and the interface energy includes what that gained; had the two crystals been their only source, with pure elements left over, the same cells would give 0.22 J/m², or less if those elements reacted in turn"]}, "run_times": ["structure search with the learned potential PET-MAD, 3 runs (95 to 151 atoms): 623 to 914 s each on 16 vCPUs (AMD EPYC).", "r²SCAN relaxation in our DFT code (95 atoms): 61 s on 16 vCPUs (AMD EPYC).", "r²SCAN single point in our DFT code (95 atoms): 675 s on 16 vCPUs (Intel Xeon)."]}